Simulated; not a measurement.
{"formula": "As2Se3", "space_group": "P2_1/m", "property": "spin–orbit splittings at the band edges", "method": {"name": "r²SCAN with spin–orbit coupling", "program": "dft", "known_error": "In our tests on 11 semiconductors with no atom heavier than tellurium, r²SCAN's split-off energies were typically 5% under the measured ones (in Carrier and Wei, arXiv:cond-mat/0403409), while its gaps are usually too narrow, and its spin splittings have had only one test against measurement (Sakano et al., arXiv:1205.3005)."}, "notes": ["The bands, and so the gap, were made self-consistent with spin–orbit coupling, with no atom moved.", "The crystal has an inversion, which with time reversal keeps every level twofold, so no band's spins are split.", "Coordinates of k are in the reciprocal axes of the conventional cell."], "caution": "The crystal's structure or ground state is in some doubt; see the notes after the results.", "structure": {"cell": {"a": 6.52, "b": 15.192, "c": 9.899, "beta": 102.83}, "sites": [["As", "2e", 0.3797, 0.25, 0.2232], ["As", "2e", 0.5867, 0.25, 0.8049], ["As", "4f", 0.0931, 0.1317, 0.8226], ["As", "4f", 0.1026, 0.6186, 0.7974], ["As", "4f", 0.4092, 0.5146, 0.1784], ["Se", "2a", 0, 0, 0], ["Se", "2e", 0.192, 0.25, 0.6608], ["Se", "2e", 0.7517, 0.25, 0.3488], ["Se", "2e", 0.981, 0.25, 0.9773], ["Se", "4f", 0.2139, 0.5025, 0.6602], ["Se", "4f", 0.2576, 0.1275, 0.3503], ["Se", "4f", 0.3054, 0.6229, 0.3409], ["Se", "4f", 0.484, 0.1262, 0.9794]], "relaxed_in": "r²SCAN+rVV10", "starting_structure": "a guess, made by putting other elements into another crystal's structure, and relaxing or resizing it with learned potentials"}, "values": {"r²SCAN_gap_without_the_coupling_eV": 0.75, "r²SCAN_gap_with_the_coupling_eV": 0.7, "valence_top_at": "near k = (0.12, 0.5, −0.44)", "conduction_bottom_at": "Γ", "valence_spin_splitting_meV": 0, "valence_spin_splitting_coefficient_α_eV_Å": 0, "conduction_spin_splitting_meV": 0, "conduction_spin_splitting_coefficient_α_eV_Å": 0}, "measured": ["Measured on As2Se3 (phase not stated): optical gap 1.78 eV (single crystal, 298 K, photon energy where absorption coefficient is 100 cm-1).", "Measured on As2Se3 (amorphous): optical gap 1.8 eV (bulk glass)."], "ground_state": {"method": "r²SCAN+rVV10", "program": "dft", "energy_above_hull_meV_per_atom": 29, "magnetic_order": "none"}, "notes_on_the_results": {"notes": ["Without the coupling, neither edge is a threefold level that lies clear of the other bands, so no split-off energy is given.", "The remaining notes are on the crystal's structure and ground state.", "The crystal lies 29 meV per atom above another structure of this formula, a measured one (COD 9011471) in space group P2_1/c.", "At its size, the gap in r²SCAN+rVV10 is typically 20 to 40% too narrow, by our tests, and can be under half the real one."]}, "run_times": {"this_property": ["r²SCAN single point (40 atoms, 12 k-points): 43 s on 4 vCPUs (AMD EPYC).", "r²SCAN single point (40 atoms, 40 k-points): 35 s on 16 vCPUs (AMD EPYC).", "r²SCAN single point with band energies, 3 runs (40 atoms, 24 k-points): from 46 s (bands at 34 k-points) to 80 s (bands at 78 k-points) on 16 vCPUs (AMD EPYC), summing to 3.4 min.", "r²SCAN+SOC single point with band energies (40 atoms, 16 k-points, with a search for the band edges over many further k-points): 2.0 min on 16 vCPUs (AMD EPYC).", "Together these used 98 vCPU-minutes."]}}